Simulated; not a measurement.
{"fragment": "Ti(NH2)Cl4", "formula": "TiH2NCl4", "face": "TiN(100)", "about": "Part of a network of reactions for the thermal atomic layer deposition of TiN on itself. The slab was cut from the crystal at rev-vdW-DF2's lattice (a = 4.230 Å), and is 6.4 Å thick, with its lowest 50% of atoms held and N and Ti outermost. In rev-vdW-DF2 it had the lowest surface energy of 6 endings with the film's own formula, of 6 low-index faces that aren't polar, each in its smallest cell. In rev-vdW-DF2's tests of this slab with Cl, CO and an adatom, a finer k-mesh than the energies' moved an energy of adsorption by up to 0.03 eV (1.4%), a wider cell (where the site was the same) by 0.010 eV (0.5%), and more held layers by 0.12 eV (6.2%), where the percentages are of those energies' mean size. Its low work function can bring the program's warning of density in the vacuum, but 7.5 Å more vacuum moved the energies of NH₃, NH₂ and Br by under 0.001 eV (0.1% of their binding). Vibrations are taken on a rigid slab, so by the reduced mass the stretch of a bond to one of its N, other than H's, can be a quarter or more too low.", "method": "Plane-wave PAW DFT. rev-vdW-DF2 made the structures and vibrations, from starts that learned potentials proposed, and r²SCAN+rVV10, optB88-vdW and RPBE are single points on those structures. optB88-vdW is close kin to rev-vdW-DF2, so their agreement shows little, and RPBE has no dispersion, so it binds large fragments too weakly. A star marks what is adsorbed. Each fragment is alone in its cell on a clean face, where a film that grows is crowded and rough. Energies are electronic, with no zero-point energy unless they say so. The slab is Ti48N48, with its lowest 48 atoms held, in a cell of 1.07 nm² by 25 Å, with a dipole correction. Its k-mesh is 2×2 shifted for structures and 3×3 for energies, which are extrapolated from a Gaussian smearing of 0.2 eV. Each energy had a search for lower electronic states. rev-vdW-DF2's also tested for a magnet, and the other methods have spin only where it found one. Free molecules and solids were relaxed in rev-vdW-DF2 too, in cells and meshes of their own, and each method has one cutoff for them and the slab. Atoms count as bonded within 1.22 times the sum of their covalent radii plus 0.1 Å, and hollows of different stacking aren't told apart. Wavenumbers are with the slab held still, so by the reduced mass the stretch of a bond to one of its atoms is too low, by up to about half where that atom is much the lighter.", "search": "The learned potential PET-MAD relaxed 112 starts, which were made by docking it at random sites. It then tried 96 changes to the lowest. Another learned potential relaxed 144 more starts. DFT relaxed 2 of the proposed structures.", "known_errors": ["Against 9 binding energies of H, O and small molecules on Ru, Rh and Ir, derived from measurements, the mean absolute error was 0.33 eV (29% of the mean size) in rev-vdW-DF2, 0.49 (43%) in r²SCAN+rVV10, 0.33 (29%) in optB88-vdW and 0.29 (25%) in RPBE. In rev-vdW-DF2, all of them were too strong. RPBE's error is mostly that of NH₃ and two alkanes, which it binds too weakly or not at all. In rev-vdW-DF2, 7 differences between them of over 0.2 eV (0.61 on average) were 25% off, and 100% had the right sign. So rev-vdW-DF2 missed our pass mark (0.2 eV and 25%, with differences under 50% off and 85% right in sign). Trends between faces are barely tested. No measured case had a halogen, a precursor or a large ligand, or was on Mo or a compound.", "In all 26 whole reactions that were checked against tabulated enthalpies (of metal halides, carbonyls and RuO₄), all four methods put the way from the gaseous precursor to the film too far uphill, by a mean 1.6 to 1.9 eV a molecule (47% to 57% of the mean size). Their spread doesn't show this error, and how it's shared among the steps is unknown.", "A random 75 early fragments were searched again, about three times as hard and from another seed. In rev-vdW-DF2 that found a state over 0.1 eV lower (3% of a mean formation energy) in 6 of them, by at most 0.8 eV. The larger ones among them had had about 50 to 65 starts on PET-MAD, where later ones have 112."], "first_starts_that_became_something_else_on_PET-MAD": {"Ti(NH2)Cl3* + Cl*": 1}, "formation_energy_eV": {"reaction": "Ti(solid) + 4 HCl(g) + NH3(g) → Ti(NH2)Cl4* + 2.5 H2(g)", "rev-vdW-DF2": -8.96, "r²SCAN+rVV10": -9.89, "optB88-vdW": -9.47, "RPBE": -6.76, "range": "3.13 eV, 36% of their mean size (0.93 eV without RPBE)", "signs": "agree"}, "in_rev-vdW-DF2": {"bonded": "Ti to 1 N and 4 Ti; Cl to 1 Ti (×3); N to 1 Ti", "bonds_to_the_slab_Å": {"Ti1–N(s)": [2.15], "Ti1–Ti(s)": [3.09, 3.15, 3.16, 3.18], "Cl2–Ti(s)": [2.45], "Cl3–Ti(s)": [2.46], "Cl5–Ti(s)": [2.45], "N6–Ti(s)": [2.11]}, "own_bonds_Å": {"Ti1–Cl2": 2.41, "Ti1–Cl3": 2.46, "Ti1–Cl4": 2.31, "Ti1–Cl5": 2.41, "Ti1–N6": 2.08, "N6–H7": 1.02, "N6–H8": 1.02}, "bader_charge_e": -1.13, "bader_charges_e": {"Ti1": 1.88, "Cl2": -0.63, "Cl3": -0.65, "Cl4": -0.58, "Cl5": -0.63, "N6": -1.23, "H7": 0.36, "H8": 0.36}, "work_function_eV": {"clean": 3.17, "with_it": 5.14}, "d_band_centre_of_the_bonded_atoms_when_clean_eV": 0.79, "largest_move_of_a_slab_atom_Å": 0.19, "wavenumbers_cm-1": "76 76 83 97 114 146 158 167 186 213 236 237 255 269 301 353 413 481 501 661 736 1480 3358 3435", "poses_and_their_eV_above_it_on_the_structures_mesh": [["Ti to 1 N and 4 Ti; Cl to 1 Ti (×3); N to 1 Ti", 0.0], ["Ti to 1 N and 4 Ti; Cl to 1 Ti (×4)", 0.39]], "structure_Å": "Ti1 0.00 0.00 2.29; Cl2 -0.47 2.36 2.42; Cl3 -2.41 -0.48 2.44; Cl4 0.16 0.03 4.59; Cl5 0.47 -2.36 2.42; N6 2.04 0.41 2.14; H7 2.24 1.28 2.64; H8 2.57 -0.32 2.63; Ti(s) -2.16 -0.43 -0.01; Ti(s) 0.38 -2.12 -0.01; Ti(s) -0.46 2.11 -0.01; Ti(s) 2.08 0.42 0.03; N(s) -0.05 -0.01 0.14"}, "run_times": ["a search for a fragment's poses with the learned potential PET-MAD (104 atoms): 506 s on 16 vCPUs (AMD EPYC).", "relaxations with a learned potential, and not DFT (104 atoms): 9 s on one shared H100.", "rev-vdW-DF2 relaxation of a slab, 3 runs (96 to 104 atoms): 72 to 590 s each on 16 vCPUs (AMD EPYC, Intel Xeon).", "rev-vdW-DF2 single point on a slab, with a search for lower electronic states, 3 runs (96 to 104 atoms): 53 to 443 s each on 16 vCPUs (AMD EPYC, Intel Xeon).", "r²SCAN+rVV10 single point on a slab, with a search for lower electronic states, 2 runs (96 to 104 atoms): 141 to 240 s each on 16 vCPUs (AMD EPYC, Intel Xeon).", "optB88-vdW single point on a slab, with a search for lower electronic states, 2 runs (96 to 104 atoms): 53 to 72 s each on 16 vCPUs (AMD EPYC, Intel Xeon).", "RPBE single point on a slab, with a search for lower electronic states, 2 runs (96 to 104 atoms): 52 to 125 s each on 16 vCPUs (AMD EPYC, Intel Xeon).", "rev-vdW-DF2 force constants of an adsorbate by finite differences in the DFT code, 2 runs (104 atoms): 372 to 403 s each on 16 vCPUs (AMD EPYC)."]}